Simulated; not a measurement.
{"formula": "NbSbO4", "space_group": "Pna2_1", "property": "relaxed structure and ground state", "method": {"name": "r²SCANh", "program": "dft", "in_general": "The crystal is relaxed with density functional theory in a plane-wave PAW code, using r²SCANh, a hybrid of r²SCAN with a tenth of exact exchange, with spin. DFT starts from a learned potential's guess (PET-MAD or PET-OMat) where that lies near the starting structure, and from the starting structure too where the guess goes far. A few collinear magnetic orders are tried wherever a moment survives, and the relaxation keeps the starting symmetry unless such an order lowers it. All this is at 0 K, for perfectly ordered crystals, without zero-point energy, spin–orbit coupling, a Hubbard U or long-range dispersion forces. Here r²SCAN relaxes each crystal first and searches its magnetic orders. r²SCANh then relaxes it again on a coarser k-mesh, and its energy is corrected to the usual mesh by the change that r²SCAN shows between the two. That leaves an error of about 2 meV per atom in an insulator, and up to 20 in a metal. Where both functionals give a crystal no moments and a gap of over 0.15 eV, and r²SCAN shows that the coarser mesh displaces its structure, that is corrected in the same way."}, "structure": {"cell": {"a": 5.552, "b": 4.92, "c": 11.887}, "sites": [["Nb", "4a", 0.1057, 0.0138, 0], ["Sb", "4a", 0.0411, 0.451, 0.2528], ["O", "4a", 0.0783, 0.704, 0.4367], ["O", "4a", 0.1376, 0.2195, 0.5374], ["O", "4a", 0.1476, 0.8337, 0.8359], ["O", "4a", 0.1715, 0.1666, 0.1463]], "relaxed_in": "r²SCANh", "starting_structure": "a measured one from the Crystallography Open Database", "before_relaxation": {"space_group": "Pna2_1", "cell": {"a": 5.557, "b": 4.932, "c": 11.795}, "sites": [["Nb", "4a", 0.1055, 0.0083, 0], ["Sb", "4a", 0.0255, 0.4484, 0.2516], ["O", "4a", 0.0818, 0.7112, 0.4418], ["O", "4a", 0.1303, 0.2233, 0.5443], ["O", "4a", 0.1529, 0.8324, 0.8397], ["O", "4a", 0.1779, 0.1655, 0.1505]]}}, "values": {"volume_Å3_per_atom": 13.53, "density_g_per_cm3": 5.7, "formation_energy_eV_per_atom": -2.302, "band_gap_eV": 3.7, "least_direct_gap_eV": 3.8, "magnetic_order": "none"}, "measured": ["Measured at an unlisted temperature: a = 5.557 Å, b = 4.932 Å and c = 11.795 Å (Kristallografiya 26, 341, 1981; COD 1530606). The relaxed volume is 0.4% larger. In the measured cell, the relaxed fractional coordinates put every atom within 0.11 Å of its measured place."], "notes_on_the_results": {"notes": ["Relaxed NbSbO₄: space group Pna2_1, 24 atoms in the primitive cell, 13.53 Å³ per atom, 5.70 g/cm³", "Neighbours: Nb has 6 O at 1.83 to 2.16 Å [NbO₆ octahedron, uneven bonds, angles 77 to 100°]. Sb has 5 O (3 at 2.01 to 2.07 and 2 at 2.48 to 2.52 Å). O1 has 2 Nb at 1.88 and 2.13 Å (129° apart) and 1 Sb at 2.52 Å. O2 has 2 Nb at 1.83 and 2.08 Å (153° apart). O3 has 2 Sb at 2.01 and 2.07 Å and 1 Nb at 2.16 Å. O4 has 1 Nb at 1.93 Å and 2 Sb at 2.02 and 2.48 Å. The shortest Sb–Sb distance is 3.41 Å, Nb–Sb 3.55 Å and Nb–Nb 3.62 Å.", "Formation energy: −2.302 eV per atom, from bcc Nb (space group Im-3m), rhombohedral Sb (space group R-3m) and O₂ molecules.", "Magnetism: no moments.", "r²SCAN had relaxed the crystal to 13.63 Å³ per atom.", "Band gap (r²SCANh): 3.70 eV, indirect, from Γ to the zone-boundary point k = (0, 0.5, 0.5). The least direct gap is 3.80 eV, at Γ. On this structure r²SCAN's gap is 3.03 eV, and its least direct gap is 3.13 eV. Here k is in the reciprocal axes of the conventional cell."]}, "run_times": {"this_calculation": ["r²SCAN single point, 4 runs (24 atoms): from 10 s (18 k-points) to 33 s (120 k-points) on 4 vCPUs (AMD EPYC), summing to 1.7 min.", "r²SCAN relaxation (24 atoms, 36 k-points, 8 steps): 13 s on 16 vCPUs (Intel Xeon).", "r²SCANh relaxation (24 atoms, 18 k-points, 6 steps): 5.2 min on 16 vCPUs (Intel Xeon).", "r²SCAN single point with band energies (24 atoms, 36 k-points, bands at 70 k-points): 16 s on 16 vCPUs (AMD EPYC).", "r²SCAN single point with band energies, 2 runs (24 atoms, 36 k-points, bands at 16 k-points): 19 to 22 s each on 4 vCPUs (AMD EPYC).", "r²SCANh single point with band energies (24 atoms, 18 k-points, bands at 1 k-point): 37 s on 16 vCPUs (Intel Xeon).", "Together these used 1.8 vCPU-hours."]}}